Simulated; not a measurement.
{"formula": "BaGe2Te4", "space_group": "I4/m", "property": "electric field gradients and quadrupole couplings", "method": {"name": "r²SCAN+rVV10", "program": "dft", "known_error": "In our tests on 74 crystals, 83 quadrupole couplings of various elements lay typically 10% from the measured ones, and within 25% four times in five, though small ones can be far off."}, "notes": ["The gradients are for atoms at rest. Vzz is the tensor's principal value of largest size. A coupling is the size of eQVzz/h, for the isotope's tabulated quadrupole moment Q (Stone, IAEA, INDC(NDS)-0833, 2021).", "Spin–orbit coupling is left out, which can move the gradients at and beside Te. In our tests it moved some heavy elements' by next to nothing, and Bi's in Bi₂Se₃ by over half."], "caution": "Some of these results are doubtful; see the notes after them.", "structure": {"cell": {"a": 8.59, "c": 6.553}, "sites": [["Ba", "2a", 0, 0, 0], ["Ge", "4d", 0, 0.5, 0.25], ["Te", "8h", 0.2072, 0.3559, 0]], "relaxed_in": "r²SCAN+rVV10", "starting_structure": "a calculated one from the Alexandria database"}, "values": {"sites": {"Ba": {"Vzz_1e21_V_per_m2": 12.6, "asymmetry": 0.0, "Vzz_axis": "along c", "isotope": "137Ba", "quadrupole_coupling_size_MHz": 71.9, "highest_NQR_line_MHz": 35.9}, "Ge": {"Vzz_1e21_V_per_m2": -0.92, "asymmetry": 0.0, "isotope": "73Ge", "quadrupole_coupling_size_MHz": 4.37, "highest_NQR_line_MHz": 0.728}, "Te": {"Vzz_1e21_V_per_m2": -41.7, "asymmetry": 0.67}}}, "ground_state": {"method": "r²SCAN+rVV10", "program": "dft", "energy_above_hull_meV_per_atom": 123, "magnetic_order": "none"}, "notes_on_the_results": {"notes": ["At Ge and Te, a coarser mesh of k-points may change the gradient by up to a quarter, or by 0.04 × 10²¹ V/m² where it is small."]}, "run_times": {"this_property": ["r²SCAN+rVV10 single point with electric field gradients, 2 runs (7 atoms): 7 s (768 k-points) and 18 s (2,048 k-points) on 16 vCPUs (AMD EPYC)."]}}